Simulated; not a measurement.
{"formula": "FeF2", "space_group": "Pbca", "property": "a calculation that gave no result", "of": {"calculation": "magnetocrystalline anisotropy", "settings": {"functional": "r2SCAN", "self-consistent": false}}, "method": {"name": "magnetocrystalline anisotropy, for the crystal as relaxed in r²SCAN+U (U = 2.5 eV on Fe)", "program": "dft"}, "notes": ["The remaining notes are on the crystal's structure and ground state.", "In our tests on five chlorides and bromides, the gap in r²SCAN with a U was up to 1.5 eV too narrow. We have tested no fluoride, whose gap may be several eV too narrow.", "r²SCAN+U can choose the wrong magnetic order, or give one to a crystal that really has none.", "With a U, an order of the d orbitals can distort a crystal far more than it really does."], "caution": "The crystal's structure or ground state is in some doubt; see the notes after the results.", "structure": {"cell": {"a": 5.074, "b": 5.201, "c": 5.132}, "sites": [["Fe", "4a", 0, 0, 0], ["F", "8c", 0.1676, 0.1555, 0.3479]], "relaxed_in": "r²SCAN+U (U = 2.5 eV on Fe)", "starting_structure": "a calculated one from the Alexandria database"}, "ground_state": {"method": "r²SCAN+U", "program": "dft", "energy_above_hull_meV_per_atom": 29, "magnetic_order": "antiferromagnetic"}, "notes_on_the_results": {"notes": ["The anisotropy is not settled, since the spins' response to spin–orbit coupling comes out unstable. An unstable response may be the method's fault, or the calculated collinear order may be no minimum.", "The remaining notes are on the crystal's structure and ground state.", "The crystal's relaxation began in space group Pa-3 with 12 atoms in the primitive cell, and didn't keep that symmetry.", "The crystal lies 29 meV per atom above another structure of this formula, a measured one (COD 9007536) in space group P4_2/mnm."]}, "run_times": {"this_calculation": ["r²SCAN single point with force-theorem magnetic anisotropy, stopped by an error, 3 runs (12 atoms, 5×5×5 k-mesh, spin-polarised): 47 to 61 s each on 16 vCPUs (Intel Xeon), summing to 2.7 min."]}}